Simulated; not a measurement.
{"formula": "Ba3NpZr2O9", "space_group": "P-3m1", "property": "effective masses", "method": {"name": "r²SCAN without spin–orbit coupling or phonons, as the bare bands' conductivity masses, averaged over each edge's carriers at 300 K", "program": "The DFT code and BoltzTraP2 26.3.1"}, "notes": ["A carrier's mass is the harmonic mean over directions.", "The distance to the next band is the least at one k-point, among the states within 0.1 eV of the edge.", "The masses are averaged over magnetic domains.", "The moments are held in their order, which a real crystal may have lost at 300 K. Another order, even of nearly the same energy, can halve or double a heavy mass.", "Values are capped at 50 mₑ. A heavier mass is only rough, and the interpolation's noise can make it far too light.", "In reality an actinide's 5f bands are much changed by spin–orbit coupling and by correlation, which are left out, so the figures for any edge that is made of them are only a rough guide.", "The remaining notes are on the crystal's structure and ground state.", "A partly filled 5f shell has several states in r²SCAN, and a calculation can end in one that is up to 0.1 eV per atom above the lowest, with another gap and another ranking of the magnetic orders.", "The ground state's moments on neptunium are the spins alone, without the orbital moments that spin–orbit coupling brings. The real moments on neptunium, and their order, may be quite different, or they may vanish.", "r²SCAN puts the filled 5f levels of neptunium too high and the empty ones too low, so the real gap may be much wider than r²SCAN's, as it was by 1.5 to 2 eV in our tests of three dioxides.", "With spin–orbit coupling a gap in r²SCAN is usually too narrow, so it needn't be nearer the real one than the gap without.", "r²SCAN can choose the wrong magnetic order, or give one to a crystal that really has none."], "caution": "Some of these results are doubtful; see the notes after them.", "structure": {"cell": {"a": 6.047, "c": 7.43}, "sites": [["Ba", "1a", 0, 0, 0], ["Ba", "2d", "1/3", "2/3", 0.3268], ["Np", "1b", 0, 0, 0.5], ["Zr", "2d", "1/3", "2/3", 0.8387], ["O", "3e", 0.5, 0, 0], ["O", "6i", 0.1713, 0.8287, 0.6751]], "relaxed_in": "r²SCAN", "starting_structure": "a calculated one from the Alexandria database"}, "values": {"electron_mass_mₑ": 40, "electron_masses_by_direction_mₑ": {"in the ab plane": "over 50", "along c": 14}, "electron_density_of_states_mass_mₑ": 16, "effective_density_of_conduction_states_at_300_K_per_cm3": 1.6e+21, "distance_to_the_next_conduction_band_of_its_spin_eV": 0.09, "hole_mass_mₑ": 17, "hole_masses_by_direction_mₑ": {"in the ab plane": 13, "along c": 38}, "hole_density_of_states_mass_mₑ": 15, "effective_density_of_valence_states_at_300_K_per_cm3": 1.4e+21, "distance_to_the_next_valence_band_of_its_spin_eV": 0.0}, "ground_state": {"method": "r²SCAN", "program": "dft", "energy_above_hull_meV_per_atom": 18, "magnetic_order": "antiferromagnetic", "kind_of_order_is_decided_in_this_method": false}, "notes_on_the_results": {"notes": ["Electrons: 420 mₑ in the ab plane and 14.1 along c, with a harmonic mean of 39.6. Their density-of-states mass, with all bands and valleys, is 16.2 mₑ. At the edge's own wavevector, the next band of its spin lies 0.17 eV higher. Among the states within 0.1 eV of the edge, that vertical distance falls to about 0.09 eV.", "HSE06 puts a band edge in another valley, so the masses may differ from these.", "The gap of these bands, 1.72 eV, is well under HSE06's, 3.36, so their edges may be other states than the real ones, or have other shapes.", "The magnetic cell is twice as large as the crystal's primitive cell. That folds the bands, so the next band can be the same one, brought from another wavevector.", "The remaining notes are on the crystal's structure and ground state.", "The magnetic order is undecided, since the states that were compared may fill their orbitals differently."], "on_the_method": {"known_error": "We have no test on magnets or on bands as narrow as its electrons' and holes', whose masses depend strongly on the functional, and whose real carriers often hop as small polarons."}}, "run_times": {"this_property": ["r²SCAN single point with band energies, 5 runs (30 atoms, 72 k-points, spin-polarised): from 5.0 min (bands at 39 k-points) to 12 min (bands at 320 k-points) on 16 vCPUs, summing to 47 min.", "BoltzTraP2, band interpolation and Boltzmann transport (30 atoms, 22 bands, 290 irreducible k-points): 6 s on 4 vCPUs (AMD EPYC).", "Together these used 13 vCPU-hours."]}}